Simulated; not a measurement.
{"formula": "Ba2YCu3O7", "space_group": "Pmmm", "property": "relaxed structure and ground state", "method": {"name": "r²SCANh", "program": "dft", "in_general": "The crystal is relaxed with density functional theory in a plane-wave PAW code, using r²SCANh, a hybrid of r²SCAN with a tenth of exact exchange, with spin. DFT starts from a learned potential's guess (PET-MAD or PET-OMat) where that lies near the starting structure, and from the starting structure too where the guess goes far. A few collinear magnetic orders are tried wherever a moment survives, and the relaxation keeps the starting symmetry unless such an order lowers it. All this is at 0 K, for perfectly ordered crystals, without zero-point energy, spin–orbit coupling, a Hubbard U or long-range dispersion forces. Here r²SCAN relaxes each crystal first and searches its magnetic orders. r²SCANh then relaxes it again on a coarser k-mesh, and its energy is corrected to the usual mesh by the change that r²SCAN shows between the two. That leaves an error of about 2 meV per atom in an insulator, and up to 20 in a metal. Where both functionals give a crystal no moments and a gap of over 0.15 eV, and r²SCAN shows that the coarser mesh displaces its structure, that is corrected in the same way."}, "notes": ["r²SCANh began from r²SCAN's result, and ran on a coarser k-mesh. Its energy is corrected to the usual mesh by the change that r²SCAN shows between the two, which in a metal leaves it uncertain by 5 to 20 meV per atom."], "structure": {"cell": {"a": 3.829, "b": 3.852, "c": 11.641}, "sites": [["Ba", "2q", 0, 0, 0.315], ["Y", "1a", 0, 0, 0], ["Cu", "1h", 0.5, 0.5, 0.5], ["Cu", "2t", 0.5, 0.5, 0.1429], ["O", "1d", 0.5, 0, 0.5], ["O", "2r", 0, 0.5, 0.1225], ["O", "2s", 0.5, 0, 0.122], ["O", "2t", 0.5, 0.5, 0.3433]], "relaxed_in": "r²SCANh", "starting_structure": "a measured one from the Crystallography Open Database", "before_relaxation": {"space_group": "Pmmm", "cell": {"a": 3.814, "b": 3.881, "c": 11.639}, "sites": [["Ba", "2q", 0, 0, 0.3173], ["Y", "1a", 0, 0, 0], ["Cu", "1h", 0.5, 0.5, 0.5], ["Cu", "2t", 0.5, 0.5, 0.1455], ["O", "1d", 0.5, 0, 0.5], ["O", "2r", 0, 0.5, 0.1225], ["O", "2s", 0.5, 0, 0.123], ["O", "2t", 0.5, 0.5, 0.3412]]}}, "values": {"volume_Å3_per_atom": 13.21, "density_g_per_cm3": 6.44, "formation_energy_eV_per_atom": -2.052, "band_gap_eV": 0.0, "magnetic_order": "antiferromagnetic", "net_spin_moment_μB_per_formula_unit": 0.0, "largest_atomic_spin_moment_μB": 0.59}, "measured": ["Measured at an unlisted temperature: a = 3.814 Å, b = 3.881 Å and c = 11.639 Å (Capponi et al., Europhysics Letters (EPL), 1987; COD 1001455). The relaxed volume is 0.3% smaller. In the measured cell, the relaxed fractional coordinates put every atom within 0.03 Å of its measured place."], "notes_on_the_results": {"notes": ["Relaxed Ba₂YCu₃O₇: space group Pmmm, 13 atoms in the primitive cell, 13.21 Å³ per atom, 6.44 g/cm³", "Neighbours: Ba has 10 O (4 at 2.74, 2 at 2.88 and 4 at 2.95 Å). Y has 8 O (4 at 2.38 and 4 at 2.40 Å) [YO₈ cube]. Cu1 has 4 O (2 at 1.82 and 2 at 1.93 Å) [CuO₄ square]. Cu2 has 5 O (2 at 1.93, 2 at 1.94 and 1 at 2.33 Å) [CuO₅ square pyramid]. O1 has 2 Cu at 1.93 Å (180° apart) and 4 Ba at 2.88 Å. O2 and O3 have 2 Cu at 1.93 to 1.94 Å (166° apart), 2 Y at 2.38 to 2.40 Å and 2 Ba at 2.95 Å. O4 has 2 Cu at 1.82 and 2.33 Å (180° apart) and 4 Ba at 2.74 Å. The shortest Y–Cu distance is 3.18 Å, Cu–Cu 3.33 Å, Ba–Cu 3.37 Å, Ba–Y 3.67 Å, Ba–Ba 3.83 Å and Y–Y 3.83 Å.", "Formation energy: −2.052 eV per atom, from bcc Ba (space group Im-3m), hcp Y (space group P6_3/mmc, ferromagnetic in the lowest state that our search found in r²SCANh, unlike the real metal; the moments lower it by about 75 meV per atom), fcc Cu (space group Fm-3m) and O₂ molecules.", "Magnetism: undecided, since r²SCANh can't rank its best parallel and opposed orders. The results here are for the one that is antiferromagnetic, with no net moment. Spins are opposed in all of the Cu2–Cu2 pairs at 3.33 Å and in all at 3.83 Å. The pairs that O bridges at over 140° are Cu–O–Cu at 3.83 Å (166°) and 3.85 Å (166°), all opposed. The moments within atomic spheres, whose radii are about 0.4 of each atom's shortest bond and so grow with it, are Cu1 ±0.03, Cu2 ±0.59 μB. r²SCAN searched the magnetic orders from 11 collinear starts, and its best with opposed spins was then relaxed in r²SCANh, as were parallel spins. In r²SCANh it lies 65 meV per magnetic atom below them, give or take 130 on these k-meshes, which is too little to rank them. The order that can't be ranked against this one has a net moment. In r²SCAN itself, the best order with opposed spins lies 26 meV per magnetic atom below parallel spins.", "r²SCAN had relaxed the crystal to 13.23 Å³ per atom.", "Band gap (r²SCANh): none, so it is a metal. The run keeps the crystal's symmetry, so it would miss a gap that needs orbitals or charges to order."]}, "run_times": {"this_calculation": ["r²SCAN single point, 8 runs (13 atoms): from 13 s (120 k-points, light settings) to 40 s (120 k-points, spin-polarised, light settings) on 4 vCPUs, summing to 3.2 min.", "r²SCAN single point, 18 runs (spin-polarised): from 8 s (26 atoms, 64 k-points, light settings) to 1.7 min (13 atoms, 486 k-points) on 16 vCPUs, summing to 7.2 min.", "r²SCAN relaxation, 3 runs (5 steps): from 21 s (13 atoms, 486 k-points) to 38 s (13 atoms, 240 k-points, spin-polarised) on 16 vCPUs, summing to 80 s.", "r²SCAN+U single point, 10 runs: from 13 s (13 atoms, 120 k-points, spin-polarised, light settings) to 34 s (26 atoms, 25 k-points, spin-polarised, light settings) on 4 vCPUs, summing to 4.1 min.", "r²SCAN+U single point, 16 runs (spin-polarised): from 9 s (26 atoms, 60 k-points, light settings) to 44 s (26 atoms, 243 k-points) on 16 vCPUs, summing to 5.0 min.", "r²SCAN+U search for the lowest filling of the orbitals, 2 runs (spin-polarised, light settings): 15 s (26 atoms, 9 k-points) and 2.6 min (13 atoms, 18 k-points) on 4 vCPUs (Intel Xeon).", "r²SCANh single point, 4 runs (26 atoms, 64 k-points, spin-polarised): 7.5 to 24 min each on 32 vCPUs, summing to 58 min.", "r²SCANh single point, 2 runs (13 atoms, 128 k-points): 70 to 89 s each on 16 vCPUs (AMD EPYC).", "PBEsol+U single point (26 atoms, 9 k-points, spin-polarised): 26 s on 4 vCPUs (Intel Xeon).", "PBEsol+U search for the lowest filling of the orbitals, 2 runs (26 atoms, 9 k-points, spin-polarised, light settings): 58 s to 2.7 min each on 4 vCPUs (Intel Xeon).", "PBEsol+U single point, 3 runs (26 atoms, 9 k-points, spin-polarised): 26 to 30 s each on 4 vCPUs (Intel Xeon), summing to 85 s.", "r²SCANh relaxation, 2 runs (26 atoms, 64 k-points, spin-polarised): 5.0 h (5 steps) and 7.9 h (8 steps) on 32 vCPUs (AMD EPYC).", "Together these used 450 vCPU-hours."]}}